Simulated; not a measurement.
{"formula": "C11H6N2O", "space_group": "P2_1/c", "property": "effective masses", "method": {"name": "r²SCAN+rVV10 without spin–orbit coupling or phonons, as the bare bands' conductivity masses, averaged over each edge's carriers at 300 K", "program": "The DFT code and BoltzTraP2 26.3.1"}, "notes": ["A carrier's mass is the harmonic mean over directions.", "The distance to the next band is the least at one k-point, among the states within 0.1 eV of the edge.", "Values are capped at 50 mₑ. A heavier mass is only rough, and the interpolation's noise can make it far too light.", "Coordinates of k are in the reciprocal axes of the conventional cell.", "The remaining notes are on the crystal's structure and ground state.", "In a crystal of molecules, the gap in r²SCAN+rVV10 was typically 35 to 45% narrower than by G₀W₀ in our tests."], "values": {"electron_mass_mₑ": 4.0, "electron_masses_by_direction_mₑ": {"along b": 1.5, "along a": 14, "normal to the ab plane": "over 50"}, "electron_density_of_states_mass_mₑ": 8.6, "effective_density_of_conduction_states_at_300_K_per_cm3": 6.3e+20, "conduction_bottom_at": "zone-boundary point k = (0, 0.5, 0)", "distance_to_the_next_conduction_band_eV": 0.0, "hole_mass_mₑ": 8.7, "hole_masses_by_direction_mₑ": {"along b": 3.3, "at 2° from a": 25, "at 2° from the normal to the ab plane": "over 50"}, "hole_density_of_states_mass_mₑ": 8.6, "effective_density_of_valence_states_at_300_K_per_cm3": 6.4e+20, "valence_top_at": "zone-boundary point k = (0.5, 0.5, −0.5)", "distance_to_the_next_valence_band_eV": 0.0}, "structure": {"cell": {"a": 3.817, "b": 6.823, "c": 33.663, "beta": 94.78}, "sites": [["C", "4e", 0.0555, 0.1872, 0.0517], ["C", "4e", 0.0622, 0.5073, 0.1389], ["C", "4e", 0.1061, 0.6776, 0.2026], ["C", "4e", 0.1239, 0.1586, 0.6156], ["C", "4e", 0.1259, 0.7283, 0.4868], ["C", "4e", 0.1212, 0.1682, 0.3791], ["C", "4e", 0.1828, 0.5105, 0.1797], ["C", "4e", 0.2858, 0.7341, 0.0181], ["C", "4e", 0.3121, 0.1839, 0.1332], ["C", "4e", 0.3681, 0.1477, 0.6969], ["C", "4e", 0.4322, 0.1912, 0.1732], ["H", "4e", 0.0417, 0.5515, 0.4357], ["H", "4e", 0.3385, 0.174, 0.0493], ["H", "4e", 0.3675, 0.0559, 0.1159], ["H", "4e", 0.4316, 0.7031, 0.0458], ["H", "4e", 0.4198, 0.5683, 0.3136], ["H", "4e", 0.4597, 0.1437, 0.7281], ["O", "4e", 0.0108, 0.6494, 0.9224], ["N", "4e", 0.037, 0.6843, 0.7204], ["N", "4e", 0.2706, 0.3003, 0.3939]], "relaxed_in": "r²SCAN+rVV10", "starting_structure": "a measured one from the Crystallography Open Database"}, "ground_state": {"method": "r²SCAN+rVV10", "program": "dft", "energy_above_hull_meV_per_atom": 441, "magnetic_order": "none"}, "notes_on_the_results": {"notes": ["Electrons, whose edge lies at the zone-boundary point k = (0, 0.5, 0): 1.50 mₑ along b, 13.7 along a and 330 normal to the ab plane, with a harmonic mean of 4.05. Their density-of-states mass, with all bands and valleys, is 8.60 mₑ. Two bands meet at the edge, to within 5 meV.", "Holes, whose edge lies at the zone-boundary point k = (0.5, 0.5, −0.5): 3.32 mₑ along b, 25.3 at 2° from a and 180 at 2° from the normal to the ab plane, with a harmonic mean of 8.68. Their density-of-states mass, with all bands and valleys, is 8.63 mₑ. Two bands meet at the edge, to within 5 meV.", "The remaining notes are on the crystal's structure and ground state.", "Its volume ends 6% smaller than in the measured structure from which it began. The calculation leaves out thermal and zero-point expansion."], "on_the_method": {"known_error": "We have no test on crystals of molecules or on bands as narrow as its electrons' and holes', whose masses depend strongly on the functional, and whose real carriers often hop as small polarons."}}, "run_times": {"this_property": ["r²SCAN+rVV10 single point with band energies, 6 runs (80 atoms, 18 k-points): from 25 s (bands at 2 k-points) to 2.2 min (bands at 320 k-points) on 16 vCPUs (Intel Xeon), summing to 8.9 min.", "BoltzTraP2, band interpolation and Boltzmann transport (80 atoms, 10 bands, 393 irreducible k-points): 3 s on 4 vCPUs (Intel Xeon).", "Together these used 2.4 vCPU-hours."]}}